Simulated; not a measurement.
{"formula": "Sr2NF", "space_group": "R-3m", "property": "effective masses", "method": {"name": "r²SCAN without spin–orbit coupling or phonons, as the bare bands' conductivity masses, averaged over each edge's carriers at 300 K", "program": "The DFT code and BoltzTraP2 26.3.1", "known_error": "We have no test on bands as narrow as its holes', whose masses depend strongly on the functional, and whose real carriers often hop as small polarons, while in our tests the electrons' masses of 12 semiconductors were 8% off HSE06's."}, "notes": ["A carrier's mass is the harmonic mean over directions.", "The distance to the next band is the least at one k-point, among the states within 0.1 eV of the edge.", "Values are capped at 50 mₑ. A heavier mass is only rough, and the interpolation's noise can make it far too light.", "Coordinates of k are in the reciprocal axes of the conventional cell.", "The remaining notes are on the crystal's structure and ground state.", "The gap in r²SCAN is typically 20 to 30% too narrow, by our tests."], "values": {"electron_mass_mₑ": 0.39, "electron_masses_by_direction_mₑ": {"in the ab plane": 0.37, "along c": 0.46}, "electron_density_of_states_mass_mₑ": 0.38, "effective_density_of_conduction_states_at_300_K_per_cm3": 5.9e+18, "conduction_bottom_at": "Γ", "distance_to_the_next_conduction_band_eV": 2.83, "hole_mass_mₑ": 6.5, "hole_masses_by_direction_mₑ": {"in the ab plane": 4.5, "along c": "over 50"}, "hole_density_of_states_mass_mₑ": 22, "effective_density_of_valence_states_at_300_K_per_cm3": 2.6e+21, "valence_top_at": "zone-boundary point k = (0, 0.5, 1)", "distance_to_the_next_valence_band_eV": 0.01}, "structure": {"cell": {"a": 3.772, "c": 18.341}, "sites": [["Sr", "6c", 0, 0, 0.2588], ["N", "3a", 0, 0, 0], ["F", "3b", 0, 0, 0.5]], "relaxed_in": "r²SCAN", "starting_structure": "a calculated one from the Alexandria database"}, "ground_state": {"method": "r²SCAN", "program": "dft", "energy_above_hull_meV_per_atom": 0, "magnetic_order": "none"}, "notes_on_the_results": {"notes": ["Holes, whose edge lies at the zone-boundary point k = (0, 0.5, 1): 4.52 mₑ in the ab plane and 54 along c, with a harmonic mean of 6.51. Their density-of-states mass, with all bands and valleys, is 22.0 mₑ. At the edge's own wavevector, the next band lies 0.08 eV lower. Among the states within 0.1 eV of the edge, that vertical distance falls to about 0.01 eV."]}, "run_times": {"this_property": ["r²SCAN single point with band energies, 7 runs (4 atoms, 108 k-points): from 4 s (bands at 1 k-point) to 9 s (bands at 320 k-points) on 4 vCPUs (AMD EPYC), summing to 48 s.", "BoltzTraP2, band interpolation and Boltzmann transport (4 atoms, 4 bands, 472 irreducible k-points): 50 s on 4 vCPUs (AMD EPYC).", "Together these used 6.5 vCPU-minutes."]}}